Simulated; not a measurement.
{"formula": "Rb5RuO4", "space_group": "P4/nmm", "property": "Bader charges", "method": {"name": "r²SCAN+rVV10, with Bader's analysis of the density", "program": "our DFT code", "known_error": "In our tests on over 100 crystals, our DFT code's and VASP's mean charges of an element differed by 0.01 e in the median, and by about 0.3 e at most, in perchlorates, where our DFT code's match a calculation with all the electrons."}, "notes": ["A Bader charge is not an oxidation state: in a salt it's usually smaller, and in an alloy it also counts how the atoms share the space.", "Our own script averages the atoms' charges, and gives any maximum of the density on a bond between two like atoms of a non-metal or metalloid to those atoms.", "Electrons between the atoms, as in an electride, count as an atom's unless the density has a maximum there.", "The remaining notes are on the crystal's structure and ground state.", "Without a U, r²SCAN+rVV10 can turn an insulating oxide or halide with moments into a metal.", "r²SCAN+rVV10 can give a metal moments that are too large, or that the real one lacks, and can choose the wrong order."], "caution": "The crystal's structure or ground state is in some doubt; see the notes after the results.", "values": {"mean_charges_e": {"Rb": 0.76, "Ru": 1.36, "O": -1.19}, "mean_basin_volumes_Å3": {"Rb": 34.1, "Ru": 24.9, "O": 16.5}, "electrons_outside_the_atoms_per_formula_unit": 0.37}, "structure": {"origin_choice": 2, "cell": {"a": 8.961, "c": 8.421}, "sites": [["Rb", "2c", 0.25, 0.25, 0.1125], ["Rb", "8j", 0.0189, 0.0189, 0.8022], ["Ru", "2a", 0.75, 0.25, 0], ["O", "8i", 0.25, 0.5383, 0.0127]], "relaxed_in": "r²SCAN+rVV10", "starting_structure": "a calculated one from the Alexandria database"}, "ground_state": {"method": "r²SCAN+rVV10", "program": "our DFT code", "energy_above_hull_meV_per_atom": 54, "magnetic_order": "antiferromagnetic", "kind_of_order_is_decided_in_this_method": false}, "notes_on_the_results": {"notes": ["The density has maxima away from the nuclei, whose 0.37 electrons per formula unit belong to no atom.", "The basins leave out 23% of the cell, where the density is under 0.001 electrons per bohr³ or belongs to no atom.", "The remaining notes are on the crystal's structure and ground state.", "The magnetic order is undecided, since the lowest states are too close to rank with confidence.", "The ground state leaves out spin–orbit coupling, which is strong on Ru, and can change or remove the moments, and with them the order and any gap."]}, "run_times": {"this_property": ["Our DFT code, r²SCAN+rVV10 single point with Bader charges (40 atoms, 64 k-points, spin-polarised): 3.6 min on 16 vCPUs (Intel Xeon)."]}}